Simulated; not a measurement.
{"formula": "Na2V3O5(PO4)2", "space_group": "Pccn", "property": "electric field gradients and quadrupole couplings", "method": {"name": "r²SCAN+U (U = 1 eV on V)", "program": "dft", "known_error": "In our tests on 74 crystals, none a known magnet or with a U, 83 quadrupole couplings lay typically 10% from the measured ones, but small ones can be far off, and in four salts with nearly degenerate d orbitals Fe's Mössbauer splittings were mostly 1.6 to 3 times too large."}, "notes": ["The gradients are for atoms at rest. Vzz is the tensor's principal value of largest size. A coupling is the size of eQVzz/h, for the isotope's tabulated quadrupole moment Q (Stone, IAEA, INDC(NDS)-0833, 2021). A site's number counts its element's sites in the structure's order.", "The gradients are those of the magnetic state, whose order, uneven filling of the orbitals or slight distortion can give a site a gradient or an asymmetry that the structure's symmetry forbids. Where it makes a site's atoms differ, the largest is given. An NQR line leaves out the hyperfine field of that order, which would split it.", "The remaining notes are on the crystal's structure and ground state.", "r²SCAN+U can choose the wrong magnetic order, or give one to a crystal that really has none.", "A U can give moments to a compound with one d electron that really has none, as it does the metal SrVO₃, and VO₂, whose ions really pair."], "caution": "The crystal's structure or ground state is in some doubt; see the notes after the results.", "structure": {"cell": {"a": 10.24, "b": 12.001, "c": 8.292}, "sites": [["Na", "8e", 0.2194, 0.5371, 0.1042], ["V", "4c", 0.25, 0.25, 0.0616], ["V", "8e", 0.0207, 0.6344, 0.7572], ["P", "8e", 0.0117, 0.6196, 0.3702], ["O", "4c", 0.25, 0.25, 0.3681], ["O", "8e", 0.059, 0.7079, 0.2491], ["O", "8e", 0.0603, 0.5074, 0.3032], ["O", "8e", 0.0781, 0.6391, 0.5352], ["O", "8e", 0.102, 0.1565, 0.6075], ["O", "8e", 0.1372, 0.1193, 0.1112], ["O", "8e", 0.1461, 0.5878, 0.8511]], "relaxed_in": "r²SCAN+U (U = 1 eV on V)", "starting_structure": "a calculated one from the Materials Project"}, "values": {"sites": {"Na": {"Vzz_1e21_V_per_m2": 0.8, "asymmetry": 0.72, "Vzz_axis": "at 78° to its shortest bond (to O)", "isotope": "23Na", "quadrupole_coupling_size_MHz": 2.01, "highest_NQR_line_MHz": 1.09}, "V1": {"Vzz_1e21_V_per_m2": 6.56, "asymmetry": 0.62, "isotope": "51V", "quadrupole_coupling_size_MHz": 8.25, "highest_NQR_line_MHz": 1.69}, "V2": {"Vzz_1e21_V_per_m2": -6.75, "asymmetry": 0.17, "isotope": "51V", "quadrupole_coupling_size_MHz": 8.49, "highest_NQR_line_MHz": 1.81}, "P": {"Vzz_1e21_V_per_m2": 0.79, "asymmetry": 0.71}, "O1": {"Vzz_1e21_V_per_m2": 0.95, "asymmetry": 0.36, "isotope": "17O", "quadrupole_coupling_size_MHz": 0.59, "highest_NQR_line_MHz": 0.173}, "O2": {"Vzz_1e21_V_per_m2": 9.04, "asymmetry": 0.4, "isotope": "17O", "quadrupole_coupling_size_MHz": 5.6, "highest_NQR_line_MHz": 1.63}, "O3": {"Vzz_1e21_V_per_m2": 9.93, "asymmetry": 0.3, "isotope": "17O", "quadrupole_coupling_size_MHz": 6.14, "highest_NQR_line_MHz": 1.81}, "O4": {"Vzz_1e21_V_per_m2": 9.48, "asymmetry": 0.4, "isotope": "17O", "quadrupole_coupling_size_MHz": 5.87, "highest_NQR_line_MHz": 1.71}, "O5": {"Vzz_1e21_V_per_m2": -4.08, "asymmetry": 0.24, "isotope": "17O", "quadrupole_coupling_size_MHz": 2.53, "highest_NQR_line_MHz": 0.75}, "O6": {"Vzz_1e21_V_per_m2": 9.12, "asymmetry": 0.43, "isotope": "17O", "quadrupole_coupling_size_MHz": 5.64, "highest_NQR_line_MHz": 1.64}, "O7": {"Vzz_1e21_V_per_m2": -2.72, "asymmetry": 0.28, "isotope": "17O", "quadrupole_coupling_size_MHz": 1.68, "highest_NQR_line_MHz": 0.498}}}, "ground_state": {"method": "r²SCAN+U", "program": "dft", "energy_above_hull_meV_per_atom": 0, "magnetic_order": "ferromagnetic", "kind_of_order_is_decided_in_this_method": false}, "notes_on_the_results": {"notes": ["The remaining notes are on the crystal's structure and ground state.", "The magnetic order is undecided, since the lowest states are too close to rank with confidence.", "The gap depends on the order: in r²SCAN+U and on the same k-points, another state, with opposed spins and no net moment, has a gap that is 0.08 eV wider.", "The electrons with a U may settle in several states, and this is the lowest that a search found in this cell."]}, "run_times": {"this_property": ["r²SCAN+U single point with electric field gradients (80 atoms, 48 k-points, spin-polarised): 4.2 min on 16 vCPUs (Intel Xeon)."]}}